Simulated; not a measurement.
{"formula": "Cu2CdGeSe2S2", "space_group": "Fmm2", "property": "piezoelectric response", "method": {"name": "r²SCAN, from the Berry phases and stresses of strained cells, the Born charges and the vibrations at Γ, at 0 K", "program": "dft", "known_error": "In our tests of r²SCAN on three crystals like wurtzite, d₃₃ was 2 to 20% from the measured one, and a soft crystal's coefficients, or those whose electrons' and atoms' parts largely cancel, can be much further off."}, "notes": ["The coefficients are the independent ones of one domain, in Voigt's notation, with x along a and y in the plane of a and b. e is for a held strain, and d for a free crystal.", "The remaining notes are on the crystal's structure and ground state.", "r²SCAN puts Cu's and Ag's filled d levels too high, so such a compound's gap is typically 0.6 to 1.1 eV too narrow, and can close."], "structure": {"cell": {"a": 7.944, "b": 7.976, "c": 10.792}, "sites": [["Cu", "8b", 0.25, 0.25, 0], ["Cd", "4a", 0, 0, 0.228], ["Ge", "4a", 0, 0, 0.7329], ["Se", "8c", 0, 0.2324, 0.8714], ["S", "8d", 0.2248, 0, 0.6024]], "relaxed_in": "r²SCAN", "starting_structure": "a calculated one from the Open Quantum Materials Database"}, "values": {"largest_longitudinal_e_C_per_m2": 0.28, "largest_longitudinal_d_pC_per_N": 3.3, "largest_shear_d_pC_per_N": 6.2, "size_of_hydrostatic_d_pC_per_N": 1.5, "largest_longitudinal_g_mV_m_per_N": 29.6, "largest_thickness_coupling_k2_percent": 0.6, "largest_shear_thickness_coupling_k2_percent": 1.2, "largest_clamped_film_e31f_C_per_m2": 0.18, "largest_harvesting_figure_GPa": 0.3, "e_C_per_m2": {"e15": -0.12, "e24": 0.22, "e31": -0.02, "e32": 0.2, "e33": 0.14}, "d_pC_per_N": {"d15": -3.4, "d24": 6.2, "d31": -1.6, "d32": 1.2, "d33": 1.9}, "elastic_constants_GPa": {"C11": 114, "C12": 38.0, "C13": 59.4, "C22": 124, "C23": 56.6, "C33": 87.7, "C44": 35.6, "C55": 36.7, "C66": 16.3}}, "ground_state": {"method": "r²SCAN", "program": "dft", "energy_above_hull_meV_per_atom": 16, "magnetic_order": "none"}, "notes_on_the_results": {"notes": ["The longitudinal e is largest in size along (x, y, z) = (0.00, 0.75, 0.66), at +0.28 C/m². Of that, −0.59 comes from the electrons with the atoms held, and +0.87 from the atoms' shifts.", "A plate's most nearly longitudinal thickness vibration has a coupling k² of up to 0.6%, with the plate's normal along (x, y, z) = (0.00, 0.71, 0.70). Along it, the static permittivity with the cell held is 12.4, and the stiffness against stretching is 117 GPa. A shear thickness vibration's k² is up to 1.2%, with the normal along b. Its motion is along (x, y, z) = (0.00, 0.00, 1.00), with an e of 0.22 C/m² in size and a stiffness at zero field of 35.6 GPa. The static permittivity along that normal is 12.6.", "In a film that its substrate holds in the plane, the transverse coefficient e₃₁,f, which is the charge on its faces for a stretch in the plane, is up to 0.18 C/m² in size, with the film's normal along (x, y, z) = (0.80, 0.00, 0.60). With that normal, e₃₁,f is +0.18 C/m² for a stretch along (x, y, z) = (−0.60, 0.00, 0.80), against +0.14 for one across that. Of the +0.18, −0.65 comes from the electrons with the atoms held, and +0.83 from the atoms' shifts. The harvesting figure e₃₁,f²/ε is up to 0.3 GPa, with the normal along (x, y, z) = (0.80, 0.00, 0.60), where the film's relative permittivity is 12.4.", "In size, the largest longitudinal d is 3.3 pC/N, along (x, y, z) = (0.00, 0.74, 0.67). The largest voltage coefficient g of a plate with electrodes on its faces, which is d over the free crystal's permittivity, both along its normal, is 29.6 mV m/N, along (x, y, z) = (0.00, 0.74, 0.68). The largest shear coefficient of any cut is 6.2 pC/N in size, with the field along b, and the shear in a plane that contains the field. The hydrostatic coefficient, which is the polarisation that an equal pressure on all sides gives, is 1.5 pC/N in size. For a field along the polar axis, in whichever sense gives the larger result, the least of the three principal strain coefficients is −1.6 pC/N."]}, "run_times": {"this_property": ["r²SCAN DFPT Γ-point phonons, permittivity and Born charges with their ground state (8 atoms, 245 k-points, further k-points of its own for the field's response): 1.8 min on 16 vCPUs (AMD EPYC).", "r²SCAN single point with Berry-phase polarisation (8 atoms, 8×8×8 k-mesh): 98 s on 4 vCPUs (AMD EPYC).", "r²SCAN single point with Berry-phase polarisation, 6 runs (8 atoms, 8×8×8 k-mesh): 43 to 62 s each on 16 vCPUs (AMD EPYC), summing to 5.4 min.", "Together these used 2.0 vCPU-hours."]}}